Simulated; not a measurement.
{"formula": "Bi2Fe4O9", "space_group": "Pbam", "property": "the paramagnet's gap, local moments and mass enhancement, from its d electrons' repulsion", "method": {"name": "DFT+DMFT, starting from the crystal as relaxed in r²SCAN+U (U = 2.5 eV on Fe)", "program": "w2dynamics 1.1.5; Quantum ESPRESSO 7.5; TRIQS 4.0.2", "settings": {"double_counting": "following", "kelvin": 600, "anion_u": true}, "run_in": "PBEsol+DMFT at 600 K", "by_quantity": ["band gap: PBEsol+DMFT at 600 K, paramagnetic"], "in_general": "Dynamical mean-field theory solves open d shells' density–density repulsion by quantum Monte Carlo, without magnetic order, spin–orbit coupling or correlations between atoms. It starts from DFT, with a fixed U lowering anions' p levels. U is from linear response (±0.5 eV), and J 70% of the atom's. Gaps are mostly within 1 eV of measurement (Fe₂O₃'s is nearly doubled), γ within about threefold. Some Mott insulators stay metallic. Its bands are r²SCAN's, or PBEsol's if that loop fails, lets a d count run away or loses a high spin. In our tests its gaps on r²SCAN's and PBEsol's bands differed by up to about 0.8 eV, either way. On r²SCAN's its γ was lower in 9 of 10 metals, typically by 15%, and so further below measurement in 8. On r²SCAN's bands over a third of the high-spin oxides of Mn, Fe and Co didn't settle, and so got no values. On PBEsol's, the fluoride MnF₂'s gap is 2 to 4 eV too narrow. Quantum ESPRESSO gives the bands and U. TRIQS gives the orbitals and lattice sums, and w2dynamics the Monte Carlo, which TRIQS repeats. Our own scripts run the loop, fit the self-energy, and derive gaps, masses and γ.", "caveats": ["A broad band may give none, though it holds many states. The gap is found from a self-energy that is continued from imaginary frequencies, so gaps that differ by under about 0.4 eV may differ only by noise.", "Hund's coupling, the double counting and the use of a U on anions were chosen here to suit measured gaps, masses and heat capacities, perhaps including this crystal's."]}, "caution": "Some of these results are doubtful; see the notes after them.", "values": {"paramagnet's_state_by_DMFT_(insulator_semimetal_bad_metal_damped_metal_or_Fermi_liquid)": "insulator", "paramagnet's_gap_by_DMFT_in_eV": 2.8, "magnetic_ions'_share_of_the_states_at_the_poorer_edge_of_the_gap_by_DMFT_taken_as_0_if_there_is_no_gap_or_a_wide_band_sets_it_in_%": 6, "mass_enhancement_by_DMFT": null, "electronic_heat_capacity_coefficient_γ_by_DMFT_per_formula_unit_in_mJ/(mol_K²)": null, "paramagnet's_largest_lasting_local_moment_along_one_axis_by_DMFT_in_μB": 4.7, "largest_instantaneous_local_moment_along_one_axis_by_DMFT_in_μB": 4.74}, "structure": {"cell": {"a": 8.036, "b": 8.462, "c": 6.036}, "sites": [["Bi", "4g", 0.1796, 0.3245, 0], ["Fe", "4e", 0, 0, 0.2592], ["Fe", "4h", 0.1474, 0.6638, 0.5], ["O", "2d", 0, 0.5, 0.5], ["O", "4g", 0.1503, 0.0692, 0], ["O", "4h", 0.134, 0.0931, 0.5], ["O", "8i", 0.1304, 0.7938, 0.2415]], "relaxed_in": "r²SCAN+U (U = 2.5 eV on Fe)", "starting_structure": "a measured one from the Crystallography Open Database"}, "notes_on_the_results": {"notes": ["DFT+DMFT of the paramagnet at 600 K, by w2dynamics and TRIQS on Quantum ESPRESSO's PBEsol bands without spin. The p levels are lowered by a fixed U, from linear response in other compounds: 8 eV on O. The d shells have U from linear response and J at 70% of the free atom's: 7.1 and 0.82 eV for Fe1; 7.2 and 0.82 eV for Fe2. r²SCAN's bands were tried first, but the loop didn't settle in two runs.", "The paramagnet is an insulator, with a gap of 2.8 eV, where the bands have none. In their nearest 0.5 eV, the main bodies of states are 40% Fe1 d and 5% Fe2 d on the filled side and 1% Fe1 d and 5% Fe2 d on the empty one. They begin 0.4 eV further apart than the gap's edges, so the few states that set it may be of another kind.", "Fe1's d shell holds 5.27 electrons with its share of the bonds (6.18 in the bands), and that number fluctuates by ±0.49. Electrons in each orbital, lowest level first: t₂g 1.03; t₂g 1.03; t₂g 1.03; eg 1.09; eg 1.10.", "Fe1's moment is 4.74 μB at any instant, as a root mean square along one axis, and 4.71 μB of that lasts rather than being screened. Its d states peak at about −3.9, −1.8 and +2.9 eV from the middle of the gap.", "Fe2's d shell holds 5.32 electrons with its share of the bonds (6.13 in the bands), and that number fluctuates by ±0.52. Electrons in each orbital, lowest level first (x lies along a, and z at right angles to a and b): e (dxz) 1.04; e 1.04; t₂ 1.08; t₂ (dyz) 1.07; t₂ 1.09.", "Fe2's moment is 4.69 μB at any instant, as a root mean square along one axis, and 4.66 μB of that lasts rather than being screened. Its d states peak at about −3.5, −2.6 and +2.7 eV from the middle of the gap. Peaks that lie over 1 eV away are rough, and may merge. A broad band may give none, though it holds many states. The gap is found from a self-energy that is continued from imaginary frequencies, so gaps that differ by under about 0.4 eV may differ only by noise."], "on_the_method": {"caveats": ["In their nearest 0.5 eV, the main bodies of states are 40% Fe1 d and 5% Fe2 d on the filled side and 1% Fe1 d and 5% Fe2 d on the empty one. They begin 0.4 eV further apart than the gap's edges, so the few states that set it may be of another kind."]}}, "run_times": {"this_calculation": ["Quantum ESPRESSO, DFPT@PBEsol linear-response Hubbard U with its ground state (30 atoms, 2 perturbed atoms, coarse k- and q-meshes): 63 min on 16 vCPUs (AMD EPYC)."]}}